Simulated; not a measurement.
{"formula": "Rh6CuIn5", "space_group": "Cmmm", "property": "electric field gradients and quadrupole couplings", "method": {"name": "r²SCAN", "program": "dft", "known_error": "In our tests on 74 crystals, 83 quadrupole couplings of various elements lay typically 10% from the measured ones, and within 25% four times in five, though small ones can be far off."}, "notes": ["Spin–orbit coupling is left out, which can move the gradients at and beside In. In our tests it moved some heavy elements' by next to nothing, and Bi's in Bi₂Se₃ by over half."], "caution": "Some of these results are doubtful; see the notes after them.", "structure": {"cell": {"a": 4.473, "b": 13.418, "c": 6.326}, "sites": [["Rh", "4k", 0, 0, 0.2487], ["Rh", "8n", 0, 0.3343, 0.2459], ["Cu", "2b", 0.5, 0, 0], ["In", "2c", 0.5, 0, 0.5], ["In", "4i", 0, 0.1619, 0], ["In", "4j", 0, 0.1674, 0.5]], "relaxed_in": "r²SCAN", "starting_structure": "a calculated one from the Alexandria database"}, "values": {"sites": null}, "ground_state": {"method": "r²SCAN", "program": "dft", "energy_above_hull_meV_per_atom": 0, "magnetic_order": "none"}, "notes_on_the_results": {"notes": ["The gradients are for atoms at rest. Vzz is the tensor's principal value of largest size, in 10²¹ V/m², and η its asymmetry. C_Q is the size of eQVzz/h, for ⁶³Cu, which has spin 3/2 and Q = −220 mb (Stone, IAEA, INDC(NDS)-0833, 2021). A site's number counts its element's sites in the structure's order. None is given as a value, since a gradient at Cu didn't settle.", "The gradient at Cu didn't settle, since its Vzz of about −0.01 changes by 0.06 on a coarser mesh of k-points.", "Vzz at other sites: Rh1 +1.75, Rh2 −1.47, In1 +1.92 (with η = 0.99, so of unsure sign), In2 −0.94 (with η = 0.86, so of unsure sign), In3 −0.51 (with η = 0.93, so of unsure sign).", "At another element's site that isn't called unsure, a coarser mesh of k-points may change the gradient by up to a quarter, or by 0.04 × 10²¹ V/m² where it is small."]}, "run_times": {"this_property": ["r²SCAN single point with electric field gradients, 2 runs (12 atoms): 14 s (480 k-points) and 25 s (960 k-points) on 16 vCPUs (AMD EPYC)."]}}